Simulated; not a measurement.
{"formula": "Mg2CrWO6", "space_group": "P1", "property": "altermagnetism and spin splitting", "method": {"name": "r²SCAN+U (U = 1 eV on Cr and 3 eV on W)", "program": "dft", "known_error": "Its classing of a given order agreed with a second analysis for all 137 antiferromagnets in our tests, so it is as sure as the calculated order and structure."}, "notes": ["In the calculated order, spins are opposed in half of the Cr–W pairs at 3.71 Å and in half at 3.75 Å. The real crystal's pattern can be another.", "The values leave out spin–orbit coupling.", "The remaining notes are on the crystal's structure and ground state.", "The gap in r²SCAN+U may be too narrow, but a U on Mo or W can also open a gap in a crystal that is really a metal.", "The magnetic orders were compared without spin–orbit coupling, which is strong on W, and can change which is lowest.", "r²SCAN+U can choose the wrong magnetic order, or give one to a crystal that really has none.", "With a U, an order of the d orbitals can distort a crystal far more than it really does."], "caution": "The crystal's structure or ground state is in some doubt; see the notes after the results.", "structure": {"cell": {"a": 5.072, "b": 5.123, "c": 5.424, "alpha": 62.14, "beta": 62.71, "gamma": 60.4}, "sites": [["Mg", "1a", 0, 0, 0], ["Mg", "1a", 0.4967, 0.5067, 0.5056], ["Cr", "1a", 0.7886, 0.8001, 0.623], ["W", "1a", 0.2874, 0.3006, 0.1241], ["O", "1a", 0.0689, 0.4156, 0.8451], ["O", "1a", 0.1731, 0.9177, 0.3384], ["O", "1a", 0.4036, 0.6849, 0.8377], ["O", "1a", 0.5516, 0.1864, 0.3415], ["O", "1a", 0.6727, 0.0846, 0.8344], ["O", "1a", 0.9048, 0.5843, 0.333]], "relaxed_in": "r²SCAN+U (U = 1 eV on Cr and 3 eV on W)", "starting_structure": "a calculated one from the Materials Project"}, "values": {"is_altermagnet": false, "largest_spin_moment_within_a_sphere_μB": 2.45}, "ground_state": {"method": "r²SCAN+U", "program": "dft", "energy_above_hull_meV_per_atom": 82, "magnetic_order": "antiferromagnetic"}, "notes_on_the_results": {"notes": ["It isn't an altermagnet, since a translation takes one spin's atoms to the other's, which makes the two spins' bands the same at every k-point. None of the orders that were searched is one.", "The remaining notes are on the crystal's structure and ground state.", "The crystal's relaxation began in space group R3 with 10 atoms in the primitive cell, and didn't keep that symmetry.", "Learned potentials relaxed some other structures of this formula and put them higher, and DFT didn't calculate them, so one may still be lower.", "The lowest calculated mixture of competing phases rests on the fitted energy of W, with which that metal's compounds are usually off by 0.1 eV for each of its atoms, and seldom by over 0.3. Alloys and other metal-rich compounds of W are left out in r²SCAN+U, and one of them might lower the mixture."]}}